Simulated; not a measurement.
{"material": "amorphous Ti₀.₇Sc₀.₃O₁.₈₅ on GaN", "family": "amorphous insulators on GaN and silicon carbide", "design": {"channel": "GaN", "host": "Ti", "guest": "Sc", "share": 0.3, "nitrogen": 0}, "what": "one periodic stack of amorphous Ti₀.₇Sc₀.₃O₁.₈₅ and GaN(0001), with two interfaces", "formula": "Ga120Sc12Ti28H18N120O83", "method": "Quenched from the melt with the learned potential PET-MAD, and partly relaxed in r²SCAN with the channel's inner planes held. The barriers use this stack's line-up, HSE06 edges for the channel, and dielectric-dependent PBE0 edges for the vibrating glass. The channel is two mirrored halves, whose backs are capped with hydrogen and face each other across a gap.", "check_against_measurements": {"summary": "Barriers for holes were compared with 18 photoemission values from three groups, mostly of simple oxides on GaN. A change of insulator within one group's values was 0.63 eV off, against 1.03 eV for predicting no change, but among the metal oxides alone it was hardly better than predicting no change. Barriers for electrons failed the same check (1.6 eV off, no better than no change), and oxynitrides, the interface's own dipole and the other properties are unchecked.", "properties": {"barrier for holes": {"bar": "missed, with an error in a change of 0.63 eV, where 0.5 was allowed and predicting no change gives 1.03", "least_change_taken_as_resolved": "0.65 eV"}}, "failed": {"barrier for electrons": "an error in a change of 1.63 eV, against a bar of 0.50 and 1.60 for predicting no change"}}, "known_limit": "Against 12 measured cases on GaN and SiC, ten of this method's conduction edges were within about 0.8 eV, as often high as low. MgO's was about 3 eV too low, and that of an oxide of Al and Ti 1.5 eV too high. So a change in the barrier for electrons between insulators was no better than predicting none.", "caveats": ["By our own rule, a cell is partly crystallised if its cations' strongest Bragg peak is over half a perfect crystal's. Glassy ones have 0.15 to 0.4 of it, and some lie between.", "The hybrid's gaps of these glasses can miss those of real films by about 2 eV either way. Silica's is 9.9 eV against a measured 8.9 (Afanas'ev and Stesmans, 2000), and MgO's barriers on GaN are 2.3 eV for holes and 0.1 for electrons, against a measured 1.2 and 2.8 (Supardan and colleagues, 2019)."], "against_photoemission": "This very pair wasn't compared. In the check's TiO₂ on GaN, the insulator's conduction edge over the channel's valence edge is 0.53 eV above one group's measured value, and the barrier for holes is 0.34 eV above one group's measured value. This design may miss by another amount.", "quench_ps": 13.8, "partly_crystallised": false, "strongest_bragg_peak_of_the_cations": 0.368, "barriers_ev": {"electrons": 0.703, "holes": 1.023}, "r2scan_gap_at_one_k_point_ev": 2.265, "largest_force_left_ev_angstrom": 0.081, "structure_from_learned_potential": {"lattice_angstrom": [[9.567, 5.524, 0.0], [-9.567, 5.524, 0.0], [0.0, 0.0, 46.274]], "sites_fractional": [["Ga", 0.0022, 0.5012, 0.6056], ["Ga", 0.1654, 0.8346, 0.6064], ["Ga", 0.9986, 0.9971, 0.6061], ["Ga", 0.1654, 0.3303, 0.6026], ["Ga", 0.3326, 0.6716, 0.6074], ["Ga", 0.3328, 0.1645, 0.6043], ["Ga", 0.5002, 0.5005, 0.6067], ["Ga", 0.6652, 0.8312, 0.6082], ["Ga", 0.5034, 0.0011, 0.6048], ["Ga", 0.6701, 0.3356, 0.6046], ["Ga", 0.8319, 0.6654, 0.6062], ["Ga", 0.8375, 0.171, 0.6076], ["N", 0.1671, 0.669, 0.5922], ["N", 0.3344, 0.9986, 0.5924], ["N", 0.1649, 0.1619, 0.591], ["N", 0.3345, 0.504, 0.5931], ["N", 0.5012, 0.8329, 0.5925], ["N", 0.5008, 0.3343, 0.5923], ["N", 0.6656, 0.666, 0.5929], ["N", 0.8308, 0.9998, 0.5938], ["N", 0.6697, 0.1681, 0.5918], ["N", 0.8364, 0.5025, 0.5918], ["N", 0.9982, 0.8301, 0.5918], ["N", 0.0007, 0.3348, 0.5914], ["Ga", 0.167, 0.6671, 0.5503], ["Ga", 0.3333, 0.9992, 0.5501], ["Ga", 0.1659, 0.1651, 0.5494], ["Ga", 0.3343, 0.5017, 0.5504], ["Ga", 0.5004, 0.8328, 0.5505], ["Ga", 0.5004, 0.3339, 0.5501], ["Ga", 0.6668, 0.667, 0.5506], ["Ga", 0.8325, 0.9999, 0.5511], ["Ga", 0.6676, 0.1668, 0.5501], ["Ga", 0.8343, 0.5009, 0.55], ["Ga", 0.9998, 0.8326, 0.5501], ["Ga", 0.9991, 0.3333, 0.5497], ["N", 0.0, 0.5, 0.5364], ["N", 0.1667, 0.8333, 0.5364], ["N", 0.0, 0.0, 0.5364], ["N", 0.1667, 0.3333, 0.5364], ["N", 0.3333, 0.6667, 0.5364], ["N", 0.3333, 0.1667, 0.5364], ["N", 0.5, 0.5, 0.5364], ["N", 0.6667, 0.8333, 0.5364], ["N", 0.5, 0.0, 0.5364], ["N", 0.6667, 0.3333, 0.5364], ["N", 0.8333, 0.6667, 0.5364], ["N", 0.8333, 0.1667, 0.5364], ["Ga", 0.0, 0.5, 0.4941], ["Ga", 0.1667, 0.8333, 0.4941], ["Ga", 0.0, 0.0, 0.4941], ["Ga", 0.1667, 0.3333, 0.4941], ["Ga", 0.3333, 0.6667, 0.4941], ["Ga", 0.3333, 0.1667, 0.4941], ["Ga", 0.5, 0.5, 0.4941], ["Ga", 0.6667, 0.8333, 0.4941], ["Ga", 0.5, 0.0, 0.4941], ["Ga", 0.6667, 0.3333, 0.4941], ["Ga", 0.8333, 0.6667, 0.4941], ["Ga", 0.8333, 0.1667, 0.4941], ["N", 0.1667, 0.6667, 0.4802], ["N", 0.3333, 1.0, 0.4802], ["N", 0.1667, 0.1667, 0.4802], ["N", 0.3333, 0.5, 0.4802], ["N", 0.5, 0.8333, 0.4802], ["N", 0.5, 0.3333, 0.4802], ["N", 0.6667, 0.6667, 0.4802], ["N", 0.8333, 1.0, 0.4802], ["N", 0.6667, 0.1667, 0.4802], ["N", 0.8333, 0.5, 0.4802], ["N", 0.0, 0.8333, 0.4802], ["N", 1.0, 0.3333, 0.4802], ["Ga", 0.1667, 0.6667, 0.438], ["Ga", 0.3333, 1.0, 0.438], ["Ga", 0.1667, 0.1667, 0.438], ["Ga", 0.3333, 0.5, 0.438], ["Ga", 0.5, 0.8333, 0.438], ["Ga", 0.5, 0.3333, 0.438], ["Ga", 0.6667, 0.6667, 0.438], ["Ga", 0.8333, 1.0, 0.438], ["Ga", 0.6667, 0.1667, 0.438], ["Ga", 0.8333, 0.5, 0.438], ["Ga", 0.0, 0.8333, 0.438], ["Ga", 1.0, 0.3333, 0.438], ["N", 0.0, 0.5, 0.4241], ["N", 0.1667, 0.8333, 0.4241], ["N", 0.0, 0.0, 0.4241], ["N", 0.1667, 0.3333, 0.4241], ["N", 0.3333, 0.6667, 0.4241], ["N", 0.3333, 0.1667, 0.4241], ["N", 0.5, 0.5, 0.4241], ["N", 0.6667, 0.8333, 0.4241], ["N", 0.5, 0.0, 0.4241], ["N", 0.6667, 0.3333, 0.4241], ["N", 0.8333, 0.6667, 0.4241], ["N", 0.8333, 0.1667, 0.4241], ["Ga", 0.0, 0.5, 0.3818], ["Ga", 0.1667, 0.8333, 0.3818], ["Ga", 0.0, 0.0, 0.3818], ["Ga", 0.1667, 0.3333, 0.3818], ["Ga", 0.3333, 0.6667, 0.3818], ["Ga", 0.3333, 0.1667, 0.3818], ["Ga", 0.5, 0.5, 0.3818], ["Ga", 0.6667, 0.8333, 0.3818], ["Ga", 0.5, 0.0, 0.3818], ["Ga", 0.6667, 0.3333, 0.3818], ["Ga", 0.8333, 0.6667, 0.3818], ["Ga", 0.8333, 0.1667, 0.3818], ["N", 0.1667, 0.6667, 0.368], ["N", 0.3333, 1.0, 0.368], ["N", 0.1667, 0.1667, 0.368], ["N", 0.3333, 0.5, 0.368], ["N", 0.5, 0.8333, 0.368], ["N", 0.5, 0.3333, 0.368], ["N", 0.6667, 0.6667, 0.368], ["N", 0.8333, 1.0, 0.368], ["N", 0.6667, 0.1667, 0.368], ["N", 0.8333, 0.5, 0.368], ["N", 0.0, 0.8333, 0.368], ["N", 1.0, 0.3333, 0.368], ["H", 0.3333, 1.0, 0.346], ["H", 0.1667, 0.1667, 0.346], ["H", 0.3333, 0.5, 0.346], ["H", 0.5, 0.8333, 0.346], ["H", 0.6667, 0.6667, 0.346], ["H", 0.6667, 0.1667, 0.346], ["H", 0.8333, 0.5, 0.346], ["H", 0.0, 0.8333, 0.346], ["H", 1.0, 0.3333, 0.346], ["Ga", 0.0012, 0.5015, 0.002], ["Ga", 0.1644, 0.8329, 0.0005], ["Ga", 0.9991, 0.0005, 0.9994], ["Ga", 0.166, 0.3356, 0.9989], ["Ga", 0.3316, 0.6671, 0.0002], ["Ga", 0.3348, 0.1691, 0.9989], ["Ga", 0.4992, 0.4963, 0.9991], ["Ga", 0.6659, 0.8344, 0.0], ["Ga", 0.4983, 0.9977, 0.9981], ["Ga", 0.6658, 0.3337, 0.001], ["Ga", 0.833, 0.668, 0.0011], ["Ga", 0.8348, 0.1694, 0.0003], ["N", 0.1663, 0.6685, 0.015], ["N", 0.3327, 0.0005, 0.0126], ["N", 0.1666, 0.168, 0.0125], ["N", 0.3339, 0.5005, 0.0129], ["N", 0.4989, 0.8331, 0.0136], ["N", 0.4994, 0.3326, 0.0147], ["N", 0.6646, 0.6663, 0.0137], ["N", 0.8333, 0.0015, 0.0137], ["N", 0.6649, 0.1648, 0.013], ["N", 0.8331, 0.5009, 0.0145], ["N", 0.9994, 0.8352, 0.0143], ["N", 1.0, 0.3343, 0.0147], ["Ga", 0.1669, 0.6671, 0.0566], ["Ga", 0.3337, 0.0004, 0.0554], ["Ga", 0.1669, 0.167, 0.0553], ["Ga", 0.3336, 0.5, 0.0555], ["Ga", 0.5, 0.8335, 0.0557], ["Ga", 0.4998, 0.3334, 0.0562], ["Ga", 0.666, 0.6664, 0.0559], ["Ga", 0.8335, 0.0001, 0.0559], ["Ga", 0.6663, 0.166, 0.0556], ["Ga", 0.8333, 0.5002, 0.0564], ["Ga", 0.0001, 0.8338, 0.0562], ["Ga", 0.0003, 0.3332, 0.0563], ["N", 0.0, 0.5, 0.07], ["N", 0.1667, 0.8333, 0.07], ["N", 0.0, 0.0, 0.07], ["N", 0.1667, 0.3333, 0.07], ["N", 0.3333, 0.6667, 0.07], ["N", 0.3333, 0.1667, 0.07], ["N", 0.5, 0.5, 0.07], ["N", 0.6667, 0.8333, 0.07], ["N", 0.5, 0.0, 0.07], ["N", 0.6667, 0.3333, 0.07], ["N", 0.8333, 0.6667, 0.07], ["N", 0.8333, 0.1667, 0.07], ["Ga", 0.0, 0.5, 0.1122], ["Ga", 0.1667, 0.8333, 0.1122], ["Ga", 0.0, 0.0, 0.1122], ["Ga", 0.1667, 0.3333, 0.1122], ["Ga", 0.3333, 0.6667, 0.1122], ["Ga", 0.3333, 0.1667, 0.1122], ["Ga", 0.5, 0.5, 0.1122], ["Ga", 0.6667, 0.8333, 0.1122], ["Ga", 0.5, 0.0, 0.1122], ["Ga", 0.6667, 0.3333, 0.1122], ["Ga", 0.8333, 0.6667, 0.1122], ["Ga", 0.8333, 0.1667, 0.1122], ["N", 0.1667, 0.6667, 0.1261], ["N", 0.3333, 1.0, 0.1261], ["N", 0.1667, 0.1667, 0.1261], ["N", 0.3333, 0.5, 0.1261], ["N", 0.5, 0.8333, 0.1261], ["N", 0.5, 0.3333, 0.1261], ["N", 0.6667, 0.6667, 0.1261], ["N", 0.8333, 1.0, 0.1261], ["N", 0.6667, 0.1667, 0.1261], ["N", 0.8333, 0.5, 0.1261], ["N", 0.0, 0.8333, 0.1261], ["N", 1.0, 0.3333, 0.1261], ["Ga", 0.1667, 0.6667, 0.1684], ["Ga", 0.3333, 1.0, 0.1684], ["Ga", 0.1667, 0.1667, 0.1684], ["Ga", 0.3333, 0.5, 0.1684], ["Ga", 0.5, 0.8333, 0.1684], ["Ga", 0.5, 0.3333, 0.1684], ["Ga", 0.6667, 0.6667, 0.1684], ["Ga", 0.8333, 1.0, 0.1684], ["Ga", 0.6667, 0.1667, 0.1684], ["Ga", 0.8333, 0.5, 0.1684], ["Ga", 0.0, 0.8333, 0.1684], ["Ga", 1.0, 0.3333, 0.1684], ["N", 0.0, 0.5, 0.1822], ["N", 0.1667, 0.8333, 0.1822], ["N", 0.0, 0.0, 0.1822], ["N", 0.1667, 0.3333, 0.1822], ["N", 0.3333, 0.6667, 0.1822], ["N", 0.3333, 0.1667, 0.1822], ["N", 0.5, 0.5, 0.1822], ["N", 0.6667, 0.8333, 0.1822], ["N", 0.5, 0.0, 0.1822], ["N", 0.6667, 0.3333, 0.1822], ["N", 0.8333, 0.6667, 0.1822], ["N", 0.8333, 0.1667, 0.1822], ["Ga", 0.0, 0.5, 0.2245], ["Ga", 0.1667, 0.8333, 0.2245], ["Ga", 0.0, 0.0, 0.2245], ["Ga", 0.1667, 0.3333, 0.2245], ["Ga", 0.3333, 0.6667, 0.2245], ["Ga", 0.3333, 0.1667, 0.2245], ["Ga", 0.5, 0.5, 0.2245], ["Ga", 0.6667, 0.8333, 0.2245], ["Ga", 0.5, 0.0, 0.2245], ["Ga", 0.6667, 0.3333, 0.2245], ["Ga", 0.8333, 0.6667, 0.2245], ["Ga", 0.8333, 0.1667, 0.2245], ["N", 0.1667, 0.6667, 0.2383], ["N", 0.3333, 1.0, 0.2383], ["N", 0.1667, 0.1667, 0.2383], ["N", 0.3333, 0.5, 0.2383], ["N", 0.5, 0.8333, 0.2383], ["N", 0.5, 0.3333, 0.2383], ["N", 0.6667, 0.6667, 0.2383], ["N", 0.8333, 1.0, 0.2383], ["N", 0.6667, 0.1667, 0.2383], ["N", 0.8333, 0.5, 0.2383], ["N", 0.0, 0.8333, 0.2383], ["N", 1.0, 0.3333, 0.2383], ["H", 0.3333, 1.0, 0.2604], ["H", 0.1667, 0.1667, 0.2604], ["H", 0.3333, 0.5, 0.2604], ["H", 0.5, 0.8333, 0.2604], ["H", 0.6667, 0.6667, 0.2604], ["H", 0.6667, 0.1667, 0.2604], ["H", 0.8333, 0.5, 0.2604], ["H", 0.0, 0.8333, 0.2604], ["H", 1.0, 0.3333, 0.2604], ["O", 0.2292, 0.3764, 0.8762], ["Ti", 0.9588, 0.5007, 0.8846], ["O", 0.8311, 0.8347, 0.9156], ["Ti", 0.1551, 0.8682, 0.8064], ["O", 0.5157, 0.1616, 0.917], ["O", 0.505, 0.2043, 0.7446], ["O", 0.93, 0.7829, 0.7564], ["O", 0.2538, 0.4093, 0.6879], ["O", 0.9863, 0.9805, 0.9593], ["O", 0.735, 0.1956, 0.7423], ["Ti", 0.5791, 0.0763, 0.7666], ["O", 0.6755, 0.3539, 0.9611], ["O", 0.0232, 0.8647, 0.8364], ["O", 0.2943, 0.8158, 0.9109], ["O", 0.793, 0.7125, 0.8609], ["O", 0.9797, 0.9537, 0.6441], ["Ti", 0.9798, 0.8329, 0.6699], ["O", 0.7014, 0.3432, 0.6438], ["O", 0.1616, 0.3074, 0.642], ["O", 0.8101, 0.6459, 0.6466], ["O", 0.4332, 0.1809, 0.8488], ["Ti", 0.0395, 0.0606, 0.8228], ["Ti", 0.0025, 0.3277, 0.9385], ["O", 0.3648, 0.1983, 0.9598], ["Ti", 0.1698, 0.6791, 0.9394], ["O", 0.462, 0.9515, 0.8716], ["Ti", 0.4899, 0.993, 0.9208], ["Sc", 0.8211, 0.0027, 0.9357], ["Ti", 0.6744, 0.0002, 0.8671], ["Sc", 0.3307, 0.2637, 0.8672], ["O", 0.9857, 0.6578, 0.6847], ["O", 0.5353, 0.1731, 0.6888], ["Ti", 0.2981, 0.8343, 0.7374], ["O", 0.983, 0.3719, 0.8646], ["Sc", 0.5081, 0.8452, 0.6716], ["O", 0.0096, 0.2238, 0.7064], ["Sc", 0.6496, 0.6637, 0.9389], ["O", 0.0459, 0.224, 0.8261], ["O", 0.3239, 0.7111, 0.6465], ["O", 0.9984, 0.5036, 0.9615], ["O", 0.8667, 0.9438, 0.8061], ["O", 0.2889, 0.4244, 0.7406], ["Ti", 0.3131, 0.5649, 0.7157], ["Ti", 0.8315, 0.4993, 0.9398], ["O", 0.813, 0.495, 0.8642], ["O", 0.6711, 0.1292, 0.844], ["O", 0.4814, 0.9419, 0.7403], ["O", 0.8348, 0.6685, 0.9606], ["Sc", 0.6517, 0.6553, 0.676], ["O", 0.1551, 0.5535, 0.6945], ["O", 0.6594, 0.995, 0.9089], ["O", 0.2299, 0.8949, 0.7671], ["O", 0.6847, 0.0309, 0.6894], ["O", 0.8642, 0.041, 0.8664], ["Ti", 0.6714, 0.1759, 0.6658], ["Sc", 0.9482, 0.9076, 0.8779], ["O", 0.1449, 0.3483, 0.9598], ["Ti", 0.1619, 0.687, 0.6696], ["O", 0.2908, 0.8841, 0.8312], ["O", 0.1653, 0.125, 0.7452], ["O", 0.6948, 0.5122, 0.9179], ["Sc", 0.3494, 0.1708, 0.7736], ["Ti", 0.3222, 0.3275, 0.6618], ["O", 0.9854, 0.2022, 0.9105], ["O", 0.4892, 0.4559, 0.8458], ["O", 0.6266, 0.7905, 0.6475], ["Ti", 0.8172, 0.1174, 0.7181], ["O", 0.4495, 0.3653, 0.7869], ["Ti", 0.9984, 0.8416, 0.9375], ["O", 0.1827, 0.0594, 0.8019], ["Sc", 0.6247, 0.5337, 0.8797], ["Sc", 0.316, 0.0498, 0.6795], ["O", 0.3246, 0.1685, 0.6442], ["Ti", 0.317, 0.5441, 0.8939], ["Ti", 0.0276, 0.2367, 0.8675], ["O", 0.7652, 0.4541, 0.7463], ["O", 0.4831, 0.4789, 0.6476], ["Ti", 0.2743, 0.7885, 0.8699], ["O", 0.136, 0.8135, 0.9603], ["O", 0.5842, 0.674, 0.7952], ["O", 0.5143, 0.4892, 0.9596], ["O", 0.8335, 0.8015, 0.6943], ["O", 0.0228, 0.513, 0.6458], ["O", 0.7517, 0.5606, 0.8102], ["O", 0.831, 0.9923, 0.7368], ["Ti", 0.662, 0.3147, 0.7235], ["O", 0.6754, 0.8362, 0.9601], ["O", 0.1559, 0.8395, 0.6467], ["Ti", 0.6789, 0.8584, 0.8066], ["O", 0.0231, 0.6796, 0.8042], ["O", 0.4444, 0.3435, 0.9013], ["O", 0.5313, 0.0154, 0.6447], ["O", 0.5072, 0.614, 0.9025], ["O", 0.6358, 0.9766, 0.7871], ["O", 0.0752, 0.6767, 0.8632], ["Ti", 0.4822, 0.0663, 0.837], ["Ti", 0.5587, 0.5081, 0.8092], ["O", 0.857, 0.1774, 0.9601], ["O", 0.3117, 0.2263, 0.6957], ["O", 0.1534, 0.5247, 0.9129], ["O", 0.8152, 0.3348, 0.6918], ["O", 0.1127, 0.9492, 0.6966], ["O", 0.4939, 0.9802, 0.9587], ["O", 0.6814, 0.482, 0.6934], ["O", 0.9858, 0.6466, 0.9181], ["O", 0.322, 0.6581, 0.8651], ["O", 0.3028, 0.8477, 0.6947], ["Sc", 0.8693, 0.6089, 0.7736], ["O", 0.4855, 0.6772, 0.698], ["Ti", 0.9009, 0.6565, 0.8403], ["Ti", 0.5039, 0.3108, 0.9369], ["Ti", 0.1942, 0.2628, 0.7208], ["O", 0.617, 0.8514, 0.8431], ["O", 0.1198, 0.107, 0.8622], ["O", 0.2976, 0.675, 0.9614], ["Ti", 0.82, 0.495, 0.6717], ["Sc", 0.0403, 0.3563, 0.6703], ["O", 0.4769, 0.102, 0.7958], ["Sc", 0.9726, 0.9284, 0.7307], ["O", 0.8633, 0.3798, 0.9159], ["O", 0.2745, 0.6664, 0.7429], ["O", 0.8554, 0.2082, 0.6466], ["O", 0.0912, 0.923, 0.9061]]}, "structure_after_r2scan": {"lattice_angstrom": [[9.567, 5.524, 0.0], [-9.567, 5.524, 0.0], [0.0, 0.0, 46.274]], "sites_fractional": [["Ga", 0.0025, 0.5008, 0.6058], ["Ga", 0.165, 0.834, 0.6066], ["Ga", 0.9984, 0.9966, 0.6065], ["Ga", 0.1648, 0.3294, 0.6029], ["Ga", 0.3321, 0.671, 0.6076], ["Ga", 0.3326, 0.1641, 0.6044], ["Ga", 0.4994, 0.4994, 0.6069], ["Ga", 0.6647, 0.8303, 0.6084], ["Ga", 0.5032, 0.0007, 0.6052], ["Ga", 0.67, 0.3349, 0.6048], ["Ga", 0.8315, 0.6649, 0.6063], ["Ga", 0.8371, 0.1703, 0.6078], ["N", 0.1671, 0.6689, 0.5923], ["N", 0.3342, 0.9981, 0.5926], ["N", 0.1647, 0.1614, 0.5911], ["N", 0.3339, 0.503, 0.5933], ["N", 0.5009, 0.8325, 0.5928], ["N", 0.5009, 0.3339, 0.5925], ["N", 0.665, 0.6651, 0.5931], ["N", 0.8308, 0.9992, 0.594], ["N", 0.6695, 0.1676, 0.592], ["N", 0.8364, 0.5019, 0.5921], ["N", 0.998, 0.8299, 0.592], ["N", 0.0004, 0.3344, 0.5916], ["Ga", 0.1669, 0.6672, 0.5504], ["Ga", 0.3333, 0.9991, 0.5502], ["Ga", 0.1658, 0.1651, 0.5495], ["Ga", 0.3342, 0.5016, 0.5506], ["Ga", 0.5004, 0.8329, 0.5506], ["Ga", 0.5004, 0.3339, 0.5502], ["Ga", 0.6666, 0.6669, 0.5506], ["Ga", 0.8325, 0.9999, 0.5512], ["Ga", 0.6675, 0.1667, 0.5502], ["Ga", 0.8343, 0.5009, 0.5501], ["Ga", 0.9998, 0.8327, 0.5503], ["Ga", 0.9991, 0.3333, 0.5498], ["N", 0.0, 0.5, 0.5364], ["N", 0.1667, 0.8333, 0.5364], ["N", 0.0, 0.0, 0.5364], ["N", 0.1667, 0.3333, 0.5364], ["N", 0.3333, 0.6667, 0.5364], ["N", 0.3333, 0.1667, 0.5364], ["N", 0.5, 0.5, 0.5364], ["N", 0.6667, 0.8333, 0.5364], ["N", 0.5, 0.0, 0.5364], ["N", 0.6667, 0.3333, 0.5364], ["N", 0.8333, 0.6667, 0.5364], ["N", 0.8333, 0.1667, 0.5364], ["Ga", 0.0, 0.5, 0.4941], ["Ga", 0.1667, 0.8333, 0.4941], ["Ga", 0.0, 0.0, 0.4941], ["Ga", 0.1667, 0.3333, 0.4941], ["Ga", 0.3333, 0.6667, 0.4941], ["Ga", 0.3333, 0.1667, 0.4941], ["Ga", 0.5, 0.5, 0.4941], ["Ga", 0.6667, 0.8333, 0.4941], ["Ga", 0.5, 0.0, 0.4941], ["Ga", 0.6667, 0.3333, 0.4941], ["Ga", 0.8333, 0.6667, 0.4941], ["Ga", 0.8333, 0.1667, 0.4941], ["N", 0.1667, 0.6667, 0.4802], ["N", 0.3333, 1.0, 0.4802], ["N", 0.1667, 0.1667, 0.4802], ["N", 0.3333, 0.5, 0.4802], ["N", 0.5, 0.8333, 0.4802], ["N", 0.5, 0.3333, 0.4802], ["N", 0.6667, 0.6667, 0.4802], ["N", 0.8333, 1.0, 0.4802], ["N", 0.6667, 0.1667, 0.4802], ["N", 0.8333, 0.5, 0.4802], ["N", 0.0, 0.8333, 0.4802], ["N", 1.0, 0.3333, 0.4802], ["Ga", 0.1667, 0.6667, 0.438], ["Ga", 0.3333, 1.0, 0.438], ["Ga", 0.1667, 0.1667, 0.438], ["Ga", 0.3333, 0.5, 0.438], ["Ga", 0.5, 0.8333, 0.438], ["Ga", 0.5, 0.3333, 0.438], ["Ga", 0.6667, 0.6667, 0.438], ["Ga", 0.8333, 1.0, 0.438], ["Ga", 0.6667, 0.1667, 0.438], ["Ga", 0.8333, 0.5, 0.438], ["Ga", 0.0, 0.8333, 0.438], ["Ga", 1.0, 0.3333, 0.438], ["N", 0.0, 0.5, 0.4241], ["N", 0.1667, 0.8333, 0.4241], ["N", 0.0, 0.0, 0.4241], ["N", 0.1667, 0.3333, 0.4241], ["N", 0.3333, 0.6667, 0.4241], ["N", 0.3333, 0.1667, 0.4241], ["N", 0.5, 0.5, 0.4241], ["N", 0.6667, 0.8333, 0.4241], ["N", 0.5, 0.0, 0.4241], ["N", 0.6667, 0.3333, 0.4241], ["N", 0.8333, 0.6667, 0.4241], ["N", 0.8333, 0.1667, 0.4241], ["Ga", 0.0, 0.5, 0.3818], ["Ga", 0.1667, 0.8333, 0.3818], ["Ga", 0.0, 0.0, 0.3818], ["Ga", 0.1667, 0.3333, 0.3818], ["Ga", 0.3333, 0.6667, 0.3818], ["Ga", 0.3333, 0.1667, 0.3818], ["Ga", 0.5, 0.5, 0.3818], ["Ga", 0.6667, 0.8333, 0.3818], ["Ga", 0.5, 0.0, 0.3818], ["Ga", 0.6667, 0.3333, 0.3818], ["Ga", 0.8333, 0.6667, 0.3818], ["Ga", 0.8333, 0.1667, 0.3818], ["N", 0.1667, 0.6667, 0.368], ["N", 0.3333, 1.0, 0.368], ["N", 0.1667, 0.1667, 0.368], ["N", 0.3333, 0.5, 0.368], ["N", 0.5, 0.8333, 0.368], ["N", 0.5, 0.3333, 0.368], ["N", 0.6667, 0.6667, 0.368], ["N", 0.8333, 1.0, 0.368], ["N", 0.6667, 0.1667, 0.368], ["N", 0.8333, 0.5, 0.368], ["N", 0.0, 0.8333, 0.368], ["N", 1.0, 0.3333, 0.368], ["H", 0.3333, 1.0, 0.346], ["H", 0.1667, 0.1667, 0.346], ["H", 0.3333, 0.5, 0.346], ["H", 0.5, 0.8333, 0.346], ["H", 0.6667, 0.6667, 0.346], ["H", 0.6667, 0.1667, 0.346], ["H", 0.8333, 0.5, 0.346], ["H", 0.0, 0.8333, 0.346], ["H", 1.0, 0.3333, 0.346], ["Ga", 0.0015, 0.5013, 0.002], ["Ga", 0.1647, 0.8327, 0.0006], ["Ga", 0.9998, 0.0, 0.9995], ["Ga", 0.1666, 0.3357, 0.9993], ["Ga", 0.3318, 0.6673, 0.0006], ["Ga", 0.336, 0.1697, 0.9991], ["Ga", 0.5002, 0.4967, 0.9993], ["Ga", 0.6667, 0.8345, 0.0001], ["Ga", 0.4988, 0.9976, 0.9982], ["Ga", 0.6663, 0.3338, 0.0012], ["Ga", 0.8335, 0.6677, 0.0011], ["Ga", 0.8356, 0.1692, 0.0003], ["N", 0.1664, 0.6684, 0.0151], ["N", 0.3333, 0.0005, 0.0126], ["N", 0.1674, 0.168, 0.0126], ["N", 0.3346, 0.5007, 0.0131], ["N", 0.4997, 0.8333, 0.0136], ["N", 0.5004, 0.333, 0.0148], ["N", 0.6657, 0.6667, 0.0138], ["N", 0.8343, 0.0016, 0.0137], ["N", 0.6656, 0.1649, 0.0129], ["N", 0.8337, 0.501, 0.0145], ["N", 0.9998, 0.8348, 0.0144], ["N", 0.0005, 0.3343, 0.0147], ["Ga", 0.1668, 0.6671, 0.0566], ["Ga", 0.3338, 0.0004, 0.0554], ["Ga", 0.1669, 0.167, 0.0553], ["Ga", 0.3337, 0.5, 0.0556], ["Ga", 0.5001, 0.8336, 0.0558], ["Ga", 0.4999, 0.3335, 0.0563], ["Ga", 0.6662, 0.6665, 0.0559], ["Ga", 0.8336, 0.0002, 0.0559], ["Ga", 0.6663, 0.166, 0.0556], ["Ga", 0.8333, 0.5003, 0.0564], ["Ga", 0.0, 0.8337, 0.0562], ["Ga", 0.0002, 0.3333, 0.0564], ["N", 0.0, 0.5, 0.07], ["N", 0.1667, 0.8333, 0.07], ["N", 0.0, 0.0, 0.07], ["N", 0.1667, 0.3333, 0.07], ["N", 0.3333, 0.6667, 0.07], ["N", 0.3333, 0.1667, 0.07], ["N", 0.5, 0.5, 0.07], ["N", 0.6667, 0.8333, 0.07], ["N", 0.5, 0.0, 0.07], ["N", 0.6667, 0.3333, 0.07], ["N", 0.8333, 0.6667, 0.07], ["N", 0.8333, 0.1667, 0.07], ["Ga", 0.0, 0.5, 0.1122], ["Ga", 0.1667, 0.8333, 0.1122], ["Ga", 0.0, 0.0, 0.1122], ["Ga", 0.1667, 0.3333, 0.1122], ["Ga", 0.3333, 0.6667, 0.1122], ["Ga", 0.3333, 0.1667, 0.1122], ["Ga", 0.5, 0.5, 0.1122], ["Ga", 0.6667, 0.8333, 0.1122], ["Ga", 0.5, 0.0, 0.1122], ["Ga", 0.6667, 0.3333, 0.1122], ["Ga", 0.8333, 0.6667, 0.1122], ["Ga", 0.8333, 0.1667, 0.1122], ["N", 0.1667, 0.6667, 0.1261], ["N", 0.3333, 1.0, 0.1261], ["N", 0.1667, 0.1667, 0.1261], ["N", 0.3333, 0.5, 0.1261], ["N", 0.5, 0.8333, 0.1261], ["N", 0.5, 0.3333, 0.1261], ["N", 0.6667, 0.6667, 0.1261], ["N", 0.8333, 1.0, 0.1261], ["N", 0.6667, 0.1667, 0.1261], ["N", 0.8333, 0.5, 0.1261], ["N", 0.0, 0.8333, 0.1261], ["N", 1.0, 0.3333, 0.1261], ["Ga", 0.1667, 0.6667, 0.1684], ["Ga", 0.3333, 1.0, 0.1684], ["Ga", 0.1667, 0.1667, 0.1684], ["Ga", 0.3333, 0.5, 0.1684], ["Ga", 0.5, 0.8333, 0.1684], ["Ga", 0.5, 0.3333, 0.1684], ["Ga", 0.6667, 0.6667, 0.1684], ["Ga", 0.8333, 1.0, 0.1684], ["Ga", 0.6667, 0.1667, 0.1684], ["Ga", 0.8333, 0.5, 0.1684], ["Ga", 0.0, 0.8333, 0.1684], ["Ga", 1.0, 0.3333, 0.1684], ["N", 0.0, 0.5, 0.1822], ["N", 0.1667, 0.8333, 0.1822], ["N", 0.0, 0.0, 0.1822], ["N", 0.1667, 0.3333, 0.1822], ["N", 0.3333, 0.6667, 0.1822], ["N", 0.3333, 0.1667, 0.1822], ["N", 0.5, 0.5, 0.1822], ["N", 0.6667, 0.8333, 0.1822], ["N", 0.5, 0.0, 0.1822], ["N", 0.6667, 0.3333, 0.1822], ["N", 0.8333, 0.6667, 0.1822], ["N", 0.8333, 0.1667, 0.1822], ["Ga", 0.0, 0.5, 0.2245], ["Ga", 0.1667, 0.8333, 0.2245], ["Ga", 0.0, 0.0, 0.2245], ["Ga", 0.1667, 0.3333, 0.2245], ["Ga", 0.3333, 0.6667, 0.2245], ["Ga", 0.3333, 0.1667, 0.2245], ["Ga", 0.5, 0.5, 0.2245], ["Ga", 0.6667, 0.8333, 0.2245], ["Ga", 0.5, 0.0, 0.2245], ["Ga", 0.6667, 0.3333, 0.2245], ["Ga", 0.8333, 0.6667, 0.2245], ["Ga", 0.8333, 0.1667, 0.2245], ["N", 0.1667, 0.6667, 0.2383], ["N", 0.3333, 1.0, 0.2383], ["N", 0.1667, 0.1667, 0.2383], ["N", 0.3333, 0.5, 0.2383], ["N", 0.5, 0.8333, 0.2383], ["N", 0.5, 0.3333, 0.2383], ["N", 0.6667, 0.6667, 0.2383], ["N", 0.8333, 1.0, 0.2383], ["N", 0.6667, 0.1667, 0.2383], ["N", 0.8333, 0.5, 0.2383], ["N", 0.0, 0.8333, 0.2383], ["N", 1.0, 0.3333, 0.2383], ["H", 0.3333, 1.0, 0.2604], ["H", 0.1667, 0.1667, 0.2604], ["H", 0.3333, 0.5, 0.2604], ["H", 0.5, 0.8333, 0.2604], ["H", 0.6667, 0.6667, 0.2604], ["H", 0.6667, 0.1667, 0.2604], ["H", 0.8333, 0.5, 0.2604], ["H", 0.0, 0.8333, 0.2604], ["H", 1.0, 0.3333, 0.2604], ["O", 0.2297, 0.3735, 0.8765], ["Ti", 0.9606, 0.4991, 0.8843], ["O", 0.8334, 0.8334, 0.9158], ["Ti", 0.1558, 0.865, 0.8061], ["O", 0.5191, 0.1613, 0.9176], ["O", 0.5065, 0.2021, 0.7448], ["O", 0.9341, 0.7824, 0.7577], ["O", 0.2522, 0.4071, 0.688], ["O", 0.9879, 0.9784, 0.9596], ["O", 0.7355, 0.1924, 0.7422], ["Ti", 0.5799, 0.0751, 0.7667], ["O", 0.6773, 0.3541, 0.9614], ["O", 0.0245, 0.8628, 0.8365], ["O", 0.2958, 0.8151, 0.9111], ["O", 0.795, 0.7104, 0.8617], ["O", 0.9819, 0.9566, 0.6448], ["Ti", 0.9805, 0.8326, 0.6698], ["O", 0.6997, 0.3411, 0.6441], ["O", 0.1588, 0.3047, 0.6423], ["O", 0.811, 0.6466, 0.6467], ["O", 0.4351, 0.1771, 0.8499], ["Ti", 0.0404, 0.0565, 0.8224], ["Ti", 0.0051, 0.3268, 0.9385], ["O", 0.3675, 0.1992, 0.9601], ["Ti", 0.1707, 0.6778, 0.9395], ["O", 0.4634, 0.9492, 0.8715], ["Ti", 0.4912, 0.9917, 0.9208], ["Sc", 0.8228, 0.0022, 0.9354], ["Ti", 0.6746, 0.9979, 0.8673], ["Sc", 0.3323, 0.2632, 0.8669], ["O", 0.9858, 0.6561, 0.6848], ["O", 0.5351, 0.1712, 0.6892], ["Ti", 0.3003, 0.8309, 0.7372], ["O", 0.9864, 0.3705, 0.8651], ["Sc", 0.5072, 0.8431, 0.6716], ["O", 0.0065, 0.2199, 0.7066], ["Sc", 0.6518, 0.6636, 0.9389], ["O", 0.0461, 0.2195, 0.8264], ["O", 0.3233, 0.7075, 0.6469], ["O", 0.9984, 0.5023, 0.9617], ["O", 0.8654, 0.9395, 0.8067], ["O", 0.2874, 0.4198, 0.7407], ["Ti", 0.3135, 0.5617, 0.7158], ["Ti", 0.8316, 0.4971, 0.9396], ["O", 0.8149, 0.4931, 0.8642], ["O", 0.6725, 0.1282, 0.8445], ["O", 0.4836, 0.938, 0.7409], ["O", 0.8355, 0.6664, 0.9607], ["Sc", 0.6516, 0.6546, 0.6758], ["O", 0.1545, 0.5524, 0.6951], ["O", 0.6595, 0.9924, 0.9091], ["O", 0.2327, 0.891, 0.767], ["O", 0.6829, 0.0285, 0.6898], ["O", 0.8649, 0.0396, 0.8675], ["Ti", 0.6708, 0.1742, 0.666], ["Sc", 0.9505, 0.9063, 0.8779], ["O", 0.1458, 0.348, 0.9603], ["Ti", 0.1612, 0.6843, 0.6697], ["O", 0.2915, 0.8824, 0.8312], ["O", 0.1636, 0.1217, 0.7451], ["O", 0.694, 0.5094, 0.9179], ["Sc", 0.3492, 0.1675, 0.7729], ["Ti", 0.3199, 0.3253, 0.6616], ["O", 0.9882, 0.2002, 0.9109], ["O", 0.4905, 0.4542, 0.8458], ["O", 0.6276, 0.7907, 0.6478], ["Ti", 0.8157, 0.1103, 0.7186], ["O", 0.45, 0.3607, 0.7873], ["Ti", 0.9993, 0.8401, 0.9375], ["O", 0.1845, 0.0563, 0.8018], ["Sc", 0.6244, 0.5326, 0.8797], ["Sc", 0.3171, 0.0487, 0.6793], ["O", 0.3248, 0.1677, 0.6443], ["Ti", 0.3174, 0.5419, 0.8938], ["Ti", 0.0287, 0.2331, 0.8675], ["O", 0.7638, 0.4505, 0.747], ["O", 0.4814, 0.4777, 0.6478], ["Ti", 0.276, 0.7883, 0.8699], ["O", 0.1357, 0.8112, 0.9606], ["O", 0.5808, 0.6715, 0.7954], ["O", 0.5176, 0.4904, 0.96], ["O", 0.8346, 0.7987, 0.6947], ["O", 0.0229, 0.5109, 0.646], ["O", 0.7514, 0.5603, 0.8104], ["O", 0.829, 0.9857, 0.7378], ["Ti", 0.664, 0.3133, 0.7235], ["O", 0.6788, 0.8362, 0.9604], ["O", 0.1556, 0.8376, 0.647], ["Ti", 0.6777, 0.8558, 0.8066], ["O", 0.0232, 0.676, 0.8049], ["O", 0.4436, 0.3414, 0.9014], ["O", 0.5284, 0.0142, 0.6451], ["O", 0.5068, 0.6115, 0.9028], ["O", 0.6364, 0.9786, 0.7885], ["O", 0.0764, 0.676, 0.8638], ["Ti", 0.4835, 0.0641, 0.8367], ["Ti", 0.5582, 0.5062, 0.809], ["O", 0.8591, 0.1764, 0.9603], ["O", 0.31, 0.2232, 0.6957], ["O", 0.1554, 0.523, 0.9134], ["O", 0.8149, 0.3353, 0.6919], ["O", 0.1136, 0.9458, 0.6969], ["O", 0.4942, 0.9776, 0.9588], ["O", 0.6818, 0.4824, 0.6935], ["O", 0.9867, 0.6444, 0.9183], ["O", 0.3228, 0.6575, 0.8654], ["O", 0.3044, 0.8463, 0.6948], ["Sc", 0.8709, 0.606, 0.774], ["O", 0.4859, 0.6754, 0.6982], ["Ti", 0.9014, 0.6546, 0.8404], ["Ti", 0.5056, 0.3103, 0.9368], ["Ti", 0.1919, 0.2591, 0.7205], ["O", 0.6197, 0.8486, 0.8433], ["O", 0.1205, 0.105, 0.8623], ["O", 0.2968, 0.6741, 0.9619], ["Ti", 0.8192, 0.4942, 0.6716], ["Sc", 0.038, 0.3532, 0.6705], ["O", 0.4763, 0.1007, 0.7958], ["Sc", 0.9728, 0.9238, 0.7308], ["O", 0.8653, 0.3785, 0.9159], ["O", 0.278, 0.6641, 0.7434], ["O", 0.8536, 0.206, 0.647], ["O", 0.0931, 0.9214, 0.9063]]}, "definitions": "The barrier for holes is the channel's valence edge less the insulator's, and that for electrons is the insulator's conduction edge less the channel's. By our own rule, the glass's valence edge passes over one filled level for every 20 anions, which in oxides usually puts it 0.2 to 0.7 eV under the highest, and with nitrogen can put it further. Its conduction edge passes over up to as many empty levels that are spread over fewer than ten atoms.", "run_times": ["r²SCAN and HSE06 on the channel's crystal (4 atoms): 11 s on 16 vCPUs (Intel Xeon).", "melt, quench and vibrations of the glass with PET-MAD, 6 runs (114 atoms): 959 to 2,454 s each on 4 vCPUs (AMD EPYC, Intel Xeon).", "r²SCAN relaxation of the glass in the DFT code, 6 runs (114 atoms): 148 to 847 s each on 16 vCPUs (AMD EPYC).", "levels of the glass in the DFT code, once with HSE06 and twice with dielectric-dependent PBE0, 6 runs (114 atoms): 301 to 576 s each on 16 vCPUs (AMD EPYC, Intel Xeon).", "melt and quench of the insulator on the channel with PET-MAD, 10 runs (291 atoms): 641 to 2,564 s each on 16 vCPUs (AMD EPYC, Intel Xeon).", "r²SCAN relaxation of the stack in the DFT code, 10 runs (381 atoms): 397 to 714 s each on 16 vCPUs (AMD EPYC, Intel Xeon)."]}